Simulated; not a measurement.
{"formula": "PrScS3", "space_group": "Pnma", "property": "refractive index and optical absorption", "method": {"name": "r²SCAN by independent particles, moved to HSE06's gap, without excitons, local fields, phonons or spin–orbit coupling", "program": "our DFT code", "known_error": "We have no test with 4f electrons held in the core, and in our tests on 54 other crystals with direct gaps over 1.2 eV, it missed the refractive index measured below the gap by 3% on average."}, "notes": ["The 4f electrons of Pr are held in the core, so every transition from or to them is missing, and the real crystal can absorb light below these onsets.", "The onsets share the error of HSE06's gap. In our tests on six semiconductors with 4f electrons in the core, HSE06's gap was narrower than the measured one, mostly an edge of absorption, by 0.35 eV on average and by up to 0.6.", "The remaining notes are on the crystal's structure and ground state.", "Pr is calculated as trivalent, with its 4f electrons held in the core, so their moment and levels are left out. Its PAW file is pslibrary's, regenerated with an added f projector that was set by agreement with VASP.", "The gap in r²SCAN is usually too narrow, but the 4f levels that are left out, above all Pr's and Tb's, can really lie inside a wide gap, and make the real one narrower still."], "structure": {"cell": {"a": 7.183, "b": 9.61, "c": 6.534}, "sites": [["Pr", "4c", 0.0957, 0.25, 0.465], ["Sc", "4a", 0, 0, 0], ["S", "4c", 0.4658, 0.25, 0.6235], ["S", "8d", 0.1882, 0.5604, 0.68]], "relaxed_in": "r²SCAN", "starting_structure": "a calculated one from the Materials Project"}, "values": {"refractive_index_at_long_wavelengths": 2.6, "electronic_permittivity": 6.75, "refractive_index_at_589_nm": 2.79, "refractive_index_at_589_nm_by_polarisation": {"along a": 2.84, "along b": 2.76, "along c": 2.78}, "birefringence_at_long_wavelengths": 0.06, "birefringence_at_589_nm": 0.083, "abbe_number": 10, "onset_of_direct_absorption_at_1_per_μm_eV": 3.02, "onset_above_band_gap_eV": 0.15, "onset_of_direct_absorption_at_10_per_μm_eV": 3.35, "direct_absorption_at_589_nm_per_μm": 0, "efficiency_of_an_ideal_solar_cell_0.5_μm_thick_by_direct_absorption_percent": 4.5}, "ground_state": {"method": "r²SCAN", "program": "our DFT code", "energy_above_hull_meV_per_atom": 0, "magnetic_order_without_4f_moments": "none"}, "notes_on_the_results": {"notes": ["Every transition is moved up by 0.67 eV, which makes the least direct gap 2.87 eV, as in HSE06. That is also its band gap.", "The transition across r²SCAN's least direct gap, at Γ, is weak: its Kane energy 2|p|²/m is 0.33 eV, as a mean over polarisations (0.00 along a, 0.00 along b and 1.0 along c). The first transition at that point whose mean Kane energy is 1 eV or more lies 0.22 eV higher.", "The polarisations' onsets lie close together: their spread, from where one reaches 1 per μm to where all do, is 0.05 eV.", "Up to 10 eV, the mean ε₂, smoothed by 0.1 eV, has peaks of 9.4 at 4.6 eV and 8.8 at 5.6 eV.", "Sunlight (AM1.5G) offers 2.6 mA/cm² above the band gap of 2.87 eV, of which a film 500 nm thick on a mirror, with no reflection at its front, absorbs 1.9. With only the radiative loss of a perfect absorber with that gap, a film's efficiency would be 4.5%.", "The remaining notes are on the crystal's structure and ground state.", "An estimate puts this formula's other structure higher. It rests on a stored DFT result in our DFT code's r²SCAN+rVV10, shifted by a fit to the scale of our DFT code's r²SCAN. Only the shift depends on a structure that a learned potential relaxed."]}, "run_times": {"this_property": ["Our DFT code, HSE06 single point with band energies (20 atoms, 24 k-points, bands at 3 k-points): 4.2 min on 16 vCPUs (Intel Xeon).", "Our DFT code, r²SCAN single point with independent-particle optics (20 atoms, 36 k-points, 18-point k-mesh for the optics, 204 bands, k·p interpolation between the k-points): 3.2 min on 4 vCPUs (Intel Xeon).", "Our DFT code, r²SCAN single point with independent-particle optics (20 atoms, 36 k-points, 1 k-point for the optics, 74 empty bands): 51 s on 4 vCPUs (Intel Xeon).", "Together these used 84 vCPU-minutes."]}}